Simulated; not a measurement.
{"formula": "Y3Ag2Zn9", "space_group": "Immm", "property": "surface energy and work function", "of": {"face": "(0 0 1)", "termination": "Y, with 2 Zn at 0.56 Å beneath it as cut"}, "method": {"name": "r²SCAN on a slab", "program": "dft", "known_error": "In our r²SCAN tests, work functions were 0.2 eV too low on average and up to 0.7 (37 faces of 16 crystals), and five elements' mean surface energies within 21% of measurement; compounds' are untested."}, "notes": ["The surface stress is rough: in our test on one face of a metal, it went from 0.8 to 1.9 N/m with the mesh and the thickness.", "The cut breaks 31.5 Y–Zn (3.04 to 3.20 Å) and 10.5 Zn–Zn (2.70 Å) bonds per nm², for the two new faces together.", "The slab is bare and stoichiometric. A learned potential (PET-OMat) chose its cut and starting positions, from which r²SCAN relaxed it. A reconstruction may have been missed, and no other thickness was tried."], "values": {"surface_energy_J_per_m2": 1.35, "work_function_eV": 3.29, "tensile_surface_stress_averaged_over_directions_N_per_m": 0.5, "outer_atoms_move_out_from_slab_middle_A": {"Y": -0.1}}, "structure": {"cell": {"a": 4.381, "b": 8.708, "c": 13.153}, "sites": [["Y", "2a", 0, 0, 0], ["Y", "4i", 0, 0, 0.2939], ["Ag", "4h", 0, 0.1856, 0.5], ["Zn", "2d", 0.5, 0, 0.5], ["Zn", "8l", 0, 0.2817, 0.1376], ["Zn", "8l", 0, 0.3593, 0.3367]], "relaxed_in": "r²SCAN", "starting_structure": "a calculated one from the Alexandria database", "slab": {"atoms": 28, "thickness_A": 13.2, "surface_cell": {"a": 4.38, "b": 8.71, "gamma": 90.0}}}, "ground_state": {"method": "r²SCAN", "program": "dft", "energy_above_hull_meV_per_atom": 6, "magnetic_order": "none"}, "notes_on_the_results": {"notes": ["Another cut of this face gives 1.28 J/m², as the mean of its two sides."]}, "run_times": {"this_property": ["The learned potential PET-OMat, first guess at the structure, which DFT may not use (14 atoms): 10 s on 4 vCPUs (AMD EPYC).", "The learned potential PET-OMat, screening and relaxations of candidate slabs, 4 runs (at most 112 atoms): from 40 s (1 face) to 8.1 min (13 faces) on 16 vCPUs, summing to 11 min.", "r²SCAN relaxation in a fixed cell, 5 runs (cell with vacuum): from 44 s (28 atoms, 45 k-points, 4 steps) to 2.3 min (56 atoms, 25 k-points, 4 steps) on 16 vCPUs (Intel Xeon), summing to 6.5 min.", "r²SCAN single point, 9 runs: from 69 s (14 atoms, 1,050 k-points) to 3.5 min (56 atoms, 49 k-points, cell with vacuum) on 16 vCPUs (Intel Xeon), summing to 17 min.", "Together these used 9.2 vCPU-hours.", "These runs were for 5 cuts of its faces together."]}}